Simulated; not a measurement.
{"material": "amorphous B₀.₉Al₀.₁O₁.₅ on monolayer WS₂", "family": "amorphous insulators on monolayer channels", "design": {"channel": "WS2", "host": "B", "guest": "Al", "share": 0.1, "nitrogen": 0}, "what": "one cell of amorphous B₀.₉Al₀.₁O₁.₅", "formula": "Al5B47O78", "method": "Quenched from the melt with the learned potential PET-MAD, which also gave the vibrations, and relaxed with its cell in r²SCAN (our DFT code). The gap with vibrations is from one snapshot, so its difference from the gap at rest is noisy. A gap is at Γ. It passes over one filled level for every 20 anions, and up to as many empty ones that are spread over fewer than ten atoms. The optical permittivity is from r²SCAN in VASP.", "check_against_measurements": {"summary": "This method failed its check, against 20 barriers for holes by photoemission on MoS₂ and WS₂ of one or more layers. A change of insulator was 1.31 eV off (root mean square), where 0.5 was allowed and predicting no change gives 1.28. The values were 1.0 eV off, and the worst, one each of TiO₂ and ZnO, 2.5 eV. Three changes of channel on silica were 0.95 eV off, against 0.57. Six conduction edges by internal photoemission were from 0.4 eV too low to 1.4 eV too high. These figures are from before hydrogen was tethered to the anions in the melt. The channel's gap, which the barrier for electrons subtracts, is unchecked, as are the density, the permittivity and the bonds.", "properties": {}}, "caveats": ["By our own rule, a cell is partly crystallised if its cations' strongest Bragg peak is over half a perfect crystal's. Glassy ones have 0.15 to 0.4 of it, and some lie between.", "The hybrid's gaps of these glasses can miss those of real films by about 2 eV either way. Silica's is 9.9 eV against a measured 8.9 (Afanas'ev and Stesmans, 2000)."], "quench_ps": 13.8, "partly_crystallised": false, "density_g_cm3": 1.495, "optical_permittivity_zz": 1.894, "gap_ev": {"r2scan": 6.254, "hse06": 7.249, "dielectric_dependent_pbe0": 10.774, "dielectric_dependent_pbe0_with_vibrations": 10.334}, "cations": {"Al": {"anions_around": 4.0, "median_bond_angstrom": 1.718}, "B": {"anions_around": 2.957, "median_bond_angstrom": 1.367}}, "largest_force_left_ev_angstrom": 0.043, "structure_from_learned_potential": {"lattice_angstrom": [[12.598, 0.0, 0.0], [0.0, 12.598, 0.0], [0.0, 0.0, 12.598]], "sites_fractional": [["O", 0.9029, 0.8362, 0.3858], ["O", 0.3245, 0.6595, 0.5753], ["Al", 0.3662, 0.7363, 0.6791], ["O", 0.8318, 0.6096, 0.0574], ["O", 0.029, 0.8825, 0.035], ["B", 0.2677, 0.0722, 0.9154], ["O", 0.3117, 0.1588, 0.6437], ["O", 0.3885, 0.2702, 0.9624], ["O", 0.8762, 0.1331, 0.2084], ["B", 0.8892, 0.6632, 0.6393], ["O", 0.85, 0.092, 0.0285], ["B", 0.8372, 0.7524, 0.4044], ["O", 0.5288, 0.3791, 0.7117], ["B", 0.7107, 0.8659, 0.487], ["O", 0.2098, 0.8347, 0.3184], ["Al", 0.4102, 0.3979, 0.9988], ["O", 0.1351, 0.2872, 0.4268], ["B", 0.0534, 0.0098, 0.4278], ["B", 0.8523, 0.2471, 0.4744], ["O", 0.9676, 0.8024, 0.805], ["B", 0.6424, 0.4752, 0.5257], ["Al", 0.0456, 0.0979, 0.9457], ["B", 0.2378, 0.5976, 0.3071], ["B", 0.0906, 0.6036, 0.1853], ["O", 0.7188, 0.4058, 0.009], ["O", 0.7756, 0.9515, 0.4656], ["B", 0.7331, 0.3041, 0.9809], ["O", 0.9674, 0.0085, 0.8638], ["O", 0.1566, 0.556, 0.1051], ["B", 0.2584, 0.5126, 0.1371], ["B", 0.5843, 0.8, 0.6177], ["O", 0.211, 0.5735, 0.8764], ["O", 0.7795, 0.6059, 0.2388], ["O", 0.7725, 0.2758, 0.8817], ["O", 0.5345, 0.4365, 0.0313], ["O", 0.9881, 0.6221, 0.1631], ["O", 0.1075, 0.9397, 0.1997], ["O", 0.6231, 0.5562, 0.5956], ["B", 0.6945, 0.6345, 0.6261], ["B", 0.0878, 0.1988, 0.3882], ["B", 0.9253, 0.0281, 0.7624], ["B", 0.0541, 0.5656, 0.582], ["O", 0.5619, 0.5366, 0.8054], ["B", 0.5728, 0.0472, 0.9776], ["O", 0.1016, 0.9172, 0.4528], ["B", 0.8734, 0.9347, 0.4211], ["B", 0.8556, 0.1948, 0.6636], ["O", 0.7034, 0.4174, 0.7792], ["O", 0.8915, 0.771, 0.6357], ["O", 0.2776, 0.3169, 0.5446], ["O", 0.7155, 0.222, 0.0488], ["O", 0.9995, 0.6241, 0.9744], ["O", 0.3052, 0.452, 0.0665], ["O", 0.3835, 0.6212, 0.7845], ["B", 0.9154, 0.1793, 0.2992], ["B", 0.1686, 0.8401, 0.4195], ["O", 0.5854, 0.3832, 0.5304], ["O", 0.1238, 0.5269, 0.5267], ["O", 0.6599, 0.5523, 0.1077], ["O", 0.6816, 0.0469, 0.9778], ["O", 0.8222, 0.8508, 0.9672], ["O", 0.025, 0.2301, 0.941], ["B", 0.6353, 0.4642, 0.0499], ["O", 0.6608, 0.7303, 0.6572], ["B", 0.9394, 0.6198, 0.0623], ["B", 0.2679, 0.6813, 0.4882], ["B", 0.8414, 0.5776, 0.321], ["O", 0.2807, 0.8011, 0.7642], ["B", 0.2551, 0.1411, 0.7338], ["B", 0.0527, 0.9542, 0.1079], ["O", 0.9009, 0.1304, 0.7389], ["Al", 0.9511, 0.8724, 0.9211], ["O", 0.4844, 0.7964, 0.6511], ["O", 0.3003, 0.0816, 0.8106], ["O", 0.9084, 0.9465, 0.6941], ["O", 0.1983, 0.767, 0.4922], ["O", 0.1569, 0.1846, 0.7545], ["O", 0.3454, 0.0901, 0.9895], ["O", 0.6215, 0.8756, 0.5472], ["O", 0.8436, 0.206, 0.3744], ["B", 0.4318, 0.9059, 0.9849], ["O", 0.8356, 0.3519, 0.4901], ["B", 0.6021, 0.4426, 0.7608], ["B", 0.8065, 0.4338, 0.4255], ["B", 0.7455, 0.122, 0.0178], ["B", 0.757, 0.3218, 0.7857], ["O", 0.8763, 0.6525, 0.3905], ["O", 0.0688, 0.4106, 0.9548], ["O", 0.8754, 0.1813, 0.5584], ["O", 0.0517, 0.3355, 0.7846], ["O", 0.1117, 0.1016, 0.4312], ["B", 0.4192, 0.1688, 0.9694], ["B", 0.3077, 0.5609, 0.8488], ["O", 0.2871, 0.6266, 0.3958], ["B", 0.1779, 0.8577, 0.2189], ["O", 0.0167, 0.063, 0.0903], ["O", 0.9836, 0.6064, 0.6451], ["B", 0.3455, 0.2481, 0.5922], ["O", 0.946, 0.0156, 0.4125], ["O", 0.2462, 0.796, 0.9507], ["O", 0.7155, 0.4888, 0.4478], ["B", 0.5211, 0.3442, 0.608], ["B", 0.9262, 0.8385, 0.7143], ["O", 0.7996, 0.6046, 0.6331], ["B", 0.9123, 0.0987, 0.1152], ["O", 0.295, 0.539, 0.234], ["O", 0.1329, 0.6213, 0.2821], ["B", 0.049, 0.3241, 0.8961], ["O", 0.0998, 0.2945, 0.6096], ["O", 0.4518, 0.2661, 0.5854], ["B", 0.7585, 0.5882, 0.1348], ["O", 0.8663, 0.4723, 0.3442], ["B", 0.2771, 0.8231, 0.0514], ["O", 0.1702, 0.0433, 0.9442], ["B", 0.1709, 0.3004, 0.5285], ["O", 0.7382, 0.767, 0.4474], ["B", 0.459, 0.5459, 0.8177], ["O", 0.3723, 0.8724, 0.0701], ["O", 0.2146, 0.7975, 0.1362], ["B", 0.784, 0.8645, 0.0617], ["Al", 0.1065, 0.5395, 0.9634], ["O", 0.3869, 0.4817, 0.8763], ["O", 0.7905, 0.2764, 0.6942], ["O", 0.524, 0.1418, 0.9583], ["B", 0.1039, 0.2726, 0.7156], ["O", 0.7547, 0.8762, 0.154], ["O", 0.4012, 0.8804, 0.8838], ["O", 0.5262, 0.9541, 0.0012], ["O", 0.0199, 0.2062, 0.3039], ["B", 0.3069, 0.8269, 0.8633]]}, "structure_after_r2scan": {"lattice_angstrom": [[12.894, -0.411, 0.152], [-0.411, 13.022, 0.214], [0.152, 0.214, 12.524]], "sites_fractional": [["O", 0.9188, 0.8243, 0.3751], ["O", 0.3189, 0.676, 0.5721], ["Al", 0.3807, 0.7249, 0.6793], ["O", 0.8565, 0.6203, 0.0367], ["O", 0.0031, 0.8811, 0.0277], ["B", 0.251, 0.1008, 0.9118], ["O", 0.347, 0.2215, 0.6569], ["O", 0.3797, 0.2782, 0.9881], ["O", 0.8708, 0.1255, 0.2182], ["B", 0.9059, 0.693, 0.6378], ["O", 0.8219, 0.0868, 0.0456], ["B", 0.8496, 0.74, 0.3705], ["O", 0.5314, 0.3754, 0.6791], ["B", 0.7217, 0.8323, 0.4616], ["O", 0.1691, 0.812, 0.3081], ["Al", 0.417, 0.4038, 0.0048], ["O", 0.1087, 0.2736, 0.4337], ["B", 0.06, 0.999, 0.4314], ["B", 0.8768, 0.253, 0.4746], ["O", 0.9203, 0.8162, 0.8108], ["B", 0.6826, 0.4714, 0.5133], ["Al", 0.0275, 0.099, 0.9494], ["B", 0.2281, 0.5887, 0.3127], ["B", 0.0957, 0.5806, 0.1813], ["O", 0.7212, 0.401, 0.0006], ["O", 0.7851, 0.9207, 0.4493], ["B", 0.7274, 0.3008, 0.9785], ["O", 0.944, 0.0155, 0.8692], ["O", 0.1677, 0.5421, 0.1061], ["B", 0.2692, 0.5155, 0.1428], ["B", 0.6006, 0.769, 0.6047], ["O", 0.2293, 0.5618, 0.8795], ["O", 0.7919, 0.5502, 0.2061], ["O", 0.7549, 0.2692, 0.8779], ["O", 0.5441, 0.4404, 0.0157], ["O", 0.9982, 0.5958, 0.1506], ["O", 0.0769, 0.9251, 0.1956], ["O", 0.6622, 0.5449, 0.5854], ["B", 0.7242, 0.6284, 0.6173], ["B", 0.0847, 0.1822, 0.39], ["B", 0.9064, 0.039, 0.7667], ["B", 0.0657, 0.5887, 0.661], ["O", 0.5616, 0.5208, 0.7809], ["B", 0.5384, 0.059, 0.038], ["O", 0.1106, 0.9133, 0.452], ["B", 0.8855, 0.9139, 0.414], ["B", 0.8556, 0.2033, 0.667], ["O", 0.6924, 0.4033, 0.7708], ["O", 0.8917, 0.796, 0.6281], ["O", 0.262, 0.3164, 0.5211], ["O", 0.7127, 0.2266, 0.0569], ["O", 0.024, 0.602, 0.9614], ["O", 0.3265, 0.4665, 0.0761], ["O", 0.3915, 0.6016, 0.768], ["B", 0.9228, 0.1695, 0.3012], ["B", 0.153, 0.829, 0.4149], ["O", 0.6151, 0.3874, 0.5065], ["O", 0.1281, 0.5222, 0.6665], ["O", 0.6798, 0.5602, 0.0633], ["O", 0.6435, 0.0518, 0.0497], ["O", 0.7923, 0.8653, 0.9892], ["O", 0.0096, 0.2259, 0.9499], ["B", 0.6453, 0.4664, 0.0275], ["O", 0.6798, 0.7131, 0.6479], ["B", 0.9604, 0.6071, 0.0462], ["B", 0.2568, 0.6847, 0.4892], ["B", 0.8626, 0.5631, 0.2841], ["O", 0.3137, 0.7875, 0.774], ["B", 0.281, 0.2101, 0.7438], ["B", 0.0234, 0.9446, 0.106], ["O", 0.8865, 0.1381, 0.7468], ["Al", 0.9146, 0.8831, 0.9255], ["O", 0.5065, 0.7649, 0.6506], ["O", 0.2922, 0.1293, 0.8114], ["O", 0.8898, 0.9628, 0.6964], ["O", 0.1872, 0.7612, 0.4884], ["O", 0.2094, 0.2806, 0.767], ["O", 0.3213, 0.1027, 0.993], ["O", 0.6297, 0.8323, 0.5176], ["O", 0.8636, 0.2071, 0.3791], ["B", 0.3921, 0.9229, 0.0097], ["O", 0.8771, 0.3564, 0.481], ["B", 0.6002, 0.4318, 0.7389], ["B", 0.8497, 0.4361, 0.4167], ["B", 0.7233, 0.1238, 0.0508], ["B", 0.7473, 0.3161, 0.7801], ["O", 0.8851, 0.6554, 0.328], ["O", 0.0841, 0.3951, 0.961], ["O", 0.8861, 0.191, 0.5642], ["O", 0.0393, 0.3293, 0.7916], ["O", 0.1151, 0.0925, 0.4358], ["B", 0.4, 0.1791, 0.0002], ["B", 0.3195, 0.5462, 0.8435], ["O", 0.2646, 0.6176, 0.4067], ["B", 0.1365, 0.8412, 0.2112], ["O", 0.9898, 0.0497, 0.0894], ["O", 0.0059, 0.6649, 0.6543], ["B", 0.3485, 0.2879, 0.5703], ["O", 0.9547, 0.9978, 0.4188], ["O", 0.2385, 0.7822, 0.9494], ["O", 0.7643, 0.4872, 0.4446], ["B", 0.5298, 0.3611, 0.5708], ["B", 0.9022, 0.8581, 0.7143], ["O", 0.8298, 0.618, 0.6257], ["B", 0.8924, 0.0883, 0.1232], ["O", 0.2953, 0.5455, 0.2417], ["O", 0.126, 0.5954, 0.2824], ["B", 0.0456, 0.317, 0.9034], ["O", 0.0968, 0.2966, 0.6176], ["O", 0.4419, 0.3242, 0.5252], ["B", 0.7773, 0.5782, 0.1028], ["O", 0.9042, 0.4757, 0.3294], ["B", 0.2387, 0.8182, 0.0504], ["O", 0.1518, 0.0654, 0.9285], ["B", 0.1573, 0.2944, 0.5279], ["O", 0.7524, 0.7418, 0.4188], ["B", 0.4631, 0.5303, 0.8011], ["O", 0.3156, 0.8871, 0.0826], ["O", 0.1643, 0.7844, 0.1251], ["B", 0.7839, 0.8726, 0.0917], ["Al", 0.1243, 0.5213, 0.9639], ["O", 0.3933, 0.4709, 0.8719], ["O", 0.7911, 0.2799, 0.6903], ["O", 0.4997, 0.1531, 0.0212], ["B", 0.1166, 0.3061, 0.7242], ["O", 0.7874, 0.881, 0.1891], ["O", 0.385, 0.8976, 0.9045], ["O", 0.4803, 0.9696, 0.0459], ["O", 0.0284, 0.1784, 0.2983], ["B", 0.3121, 0.8225, 0.8725]]}, "run_times": ["r²SCAN and HSE06 on the channel in our DFT code, 2 runs (3 to 12 atoms): 22 to 28 s each on 16 vCPUs (AMD EPYC, Intel Xeon).", "melt, quench and vibrations of the glass with PET-MAD, 6 runs (130 atoms): 1,109 to 1,446 s each on 4 vCPUs (Intel Xeon).", "r²SCAN relaxation of the glass in our DFT code, 6 runs (130 atoms): 233 to 2,054 s each on 16 vCPUs (AMD EPYC, Intel Xeon).", "levels of the glass in our DFT code, once with HSE06 and twice with dielectric-dependent PBE0, 6 runs (130 atoms): 219 to 491 s each on 16 vCPUs (AMD EPYC, Intel Xeon).", "melt and quench of the film with PET-MAD, 16 runs (157 atoms): 1,131 to 3,409 s each on 4 vCPUs (AMD EPYC, Intel Xeon).", "relaxation of the sheet on the film with PET-MAD and D3, 16 runs (193 atoms): 766 to 889 s each on 4 vCPUs (AMD EPYC).", "r²SCAN+rVV10 relaxation of the stack in our DFT code, 16 runs (193 atoms): 57 to 166 s each on 16 vCPUs (AMD EPYC, Intel Xeon)."]}